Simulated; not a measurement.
{"formula": "La3PdAg", "space_group": "P-1", "property": "orbital make-up of the electronic states", "method": {"name": "r²SCAN, with Löwdin's projections of the states", "program": "our DFT code", "known_error": "In our tests on 61 crystals, our DFT code and VASP agreed within 0.05 eV on a centre and 1 point on a share nine times in ten, but another choice of orbitals often changes a share by 10 to 60% of itself, and typically moves a centre by 0.1 eV, or by 0.3 for an early metal's d and 0.7 for a metal's p."}, "notes": ["Our DFT code projects the states on free atoms' orbitals, made orthogonal by Löwdin's method, and our own script averages over energy, so counts and shares are approximate.", "A shell's centre is the mean energy of the middle 80% of its filled states, over all its element's atoms, and its marks are the means around their 10% and 90% points. Its count includes its share of the bonds, so a formally empty shell has one too.", "Energies are from the Fermi level, and states are counted down to −12 eV, or −17 for La 5d. A shell may have gaps between its marks, so its centre is a mean and needn't be a level. Weight in a distant band can pull a mark far out, and the centre too.", "Densities of states are of both spins, and are converged to about 5%, except beside narrow peaks and in dips. Those at the Fermi level are averaged over about 0.1 eV, so beside a steep edge they take in its tail.", "The rest of the states lies in shells that aren't named, such as most elements' outer s, or in no orbital, as between the atoms. Most metals' empty p shells aren't projected on, so their neighbours' counts and shares take in part of that weight.", "The d shell of La is wide enough to take in part of the neighbours' states, so its weight in the filled states and at the Fermi level can be too high.", "The f shell of La is empty in the free atom, so its count is mixed in from other states, and its weight in the filled states and at the Fermi level depends much on the projection."], "caution": "The crystal's structure or ground state is in some doubt; see the notes after the results.", "structure": {"cell": {"a": 5.814, "b": 6.769, "c": 8.44, "alpha": 97.83, "beta": 101.67, "gamma": 113.18}, "sites": [["La", "2i", 0.0549, 0.1891, 0.3322], ["La", "2i", 0.2999, 0.8154, 0.1204], ["La", "2i", 0.3152, 0.4582, 0.7407], ["Pd", "2i", 0.2243, 0.1965, 0.9951], ["Ag", "2i", 0.3629, 0.7657, 0.482]], "relaxed_in": "r²SCAN", "starting_structure": "a calculated one from the Alexandria database"}, "values": {"filled_shells": {"La 5d": {"electrons_per_atom": 2.2, "centre_eV": -1.45, "lower_mark_eV": -4.0, "upper_mark_eV": -0.2}, "La 4f": {"electrons_per_atom": 0.1, "centre_eV": -1.6, "lower_mark_eV": -4.2, "upper_mark_eV": -0.1}, "Pd 4d": {"electrons_per_atom": 9.1, "centre_eV": -3.59, "lower_mark_eV": -4.1, "upper_mark_eV": -2.9}, "Ag 4d": {"electrons_per_atom": 9.7, "centre_eV": -4.95, "lower_mark_eV": -5.3, "upper_mark_eV": -4.5}}, "states_at_the_fermi_level_per_eV_per_atom": 0.85, "mean_states_per_eV_per_atom_in_ranges_from_the_fermi_level": {"−1.5 to 0 eV": 0.79, "−0.3 to 0 eV": 0.99, "0 to 0.3 eV": 0.9, "0 to 1.5 eV": 1.38}, "shares_at_the_fermi_level_percent": {"La 5d": 74, "La 4f": 7, "Pd 4d": 3, "Ag 4d": 1, "the rest": 15}, "states_at_the_fermi_level_per_eV_per_atom_of_its_element": {"La 5d": 1.04, "La 4f": 0.1, "Pd 4d": 0.12, "Ag 4d": 0.059}}, "ground_state": {"method": "r²SCAN", "program": "our DFT code", "energy_above_hull_meV_per_atom": 60, "magnetic_order": "none"}, "notes_on_the_results": {"notes": ["Within 1.5 eV of the Fermi level the density of states, per eV and atom and averaged over about 0.1 eV, is highest (2.10) at the upper end of that range. Within 1.5 eV of the Fermi level it is lowest (0.31) at the lower end of that range.", "The remaining notes are on the crystal's structure and ground state.", "Started from a learned potential's guess instead, DFT relaxes the crystal into another form, with space group P-1 and 30.16 Å³ per atom, which is 4 meV per atom lower."]}, "run_times": {"this_property": ["Our DFT code, r²SCAN single point with density of states (10 atoms, 210 k-points, 1,144-point k-mesh for the density of states): 92 s on 16 vCPUs (AMD EPYC)."]}}